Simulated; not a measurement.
{"formula": "BaNi(CO3)2", "space_group": "R-3", "property": "altermagnetism and spin splitting", "method": {"name": "r²SCAN+U (U = 2.4 eV on Ni)", "program": "dft", "known_error": "Its classing of a given order agreed with a second analysis for all 137 antiferromagnets in our tests, so it is as sure as the calculated order and structure."}, "notes": ["These values belong to the calculated collinear order, which may well not be the real one, and another order would have others.", "The remaining notes are on the crystal's structure and ground state.", "In our tests on oxides of divalent Mn or Ni, the gap in r²SCAN with a U was mostly too narrow, by up to 1.8 eV.", "r²SCAN+U can choose the wrong magnetic order, or give one to a crystal that really has none."], "structure": {"cell": {"a": 4.982, "c": 17.132}, "sites": [["Ba", "3a", 0, 0, 0], ["Ni", "3b", 0, 0, 0.5], ["C", "6c", 0, 0, 0.2353], ["O", "18f", 0.0791, 0.2883, 0.238]], "relaxed_in": "r²SCAN+U (U = 2.4 eV on Ni)", "starting_structure": "a guess, made by putting other elements into a known structure and scaling its cell"}, "values": {"is_altermagnet": false, "largest_spin_moment_within_a_sphere_μB": 1.74}, "ground_state": {"method": "r²SCAN+U", "program": "dft", "energy_above_hull_meV_per_atom": 34, "magnetic_order": "antiferromagnetic"}, "notes_on_the_results": {"notes": ["In the calculated order, spins are opposed in 2/3 of the Ni–Ni pairs at 4.98 Å and in 1/3 at 6.39 Å. The real crystal's pattern can be another.", "It isn't an altermagnet, since a translation takes one spin's atoms to the other's, which makes the two spins' bands the same at every k-point. None of the orders that were searched is one."]}}